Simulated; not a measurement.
{"formula": "Ba3ZnPu2O9", "space_group": "P-3m1", "property": "magnetic ground state among collinear orders", "method": {"name": "r²SCAN", "program": "dft", "known_error": "On compounds of Ce, Yb and the actinides in our tests, it told rightly whether a magnet has a net moment or is an antiferromagnet in 29 of 41, and gave moments to 30 of 43 that have no magnetic order."}, "notes": ["The moments are spins alone, and a site's is that within a sphere whose radius is about 0.4 of its atom's shortest bond.", "A label such as O2 counts that element's sites, in the structure's order.", "The values with spin–orbit coupling rest on a further run, with no atom moved and the spins started along c. All the others leave it out. A small change in an actinide's spin doesn't show that the coupling matters little.", "A partly filled 5f shell has several states in r²SCAN, and a calculation can end in one that is up to 0.1 eV per atom above the lowest, with another gap and another ranking of the magnetic orders.", "The moments on plutonium are the spins alone, without the orbital moment, which opposes the spin and is usually as large or larger. The real moments on plutonium, and their order, may be quite different, or they may vanish.", "r²SCAN puts the filled 5f levels of plutonium too high and the empty ones too low, so the real gap may be much wider than r²SCAN's, as it was by 1.5 to 2 eV in our tests of three dioxides."], "caution": "Some of these results are doubtful; see the notes after them.", "values": {"magnetic_order": "antiferromagnetic", "kind_of_order_is_decided_in_this_method": true, "net_moment_μB_per_formula_unit": 0.0, "site_moments_μB": {"Pu": [2.76, -2.76], "O2": [0.06, -0.06]}, "with_spin_orbit": {"sizes_of_spin_moments_μB": {"Pu": 2.57}}, "without_it_on_the_same_k_points": {"sizes_of_spin_moments_μB": {"Pu": 2.76}}, "list_of_orders": [{"order": "the ground state's order (spins opposed in all of the Pu–Pu pairs at 4.34 Å and none at 5.90 Å)", "energy_meV_per_magnetic_atom": -10.6}, {"order": "spins opposed in all of the Pu–Pu pairs at 4.34 Å and all at 5.90 Å", "energy_meV_per_magnetic_atom": -10.4}, {"order": "spins opposed in 2/3 of the Pu–Pu pairs at 4.34 Å and 1/3 at 5.90 Å", "energy_meV_per_magnetic_atom": -7.1}, {"order": "spins opposed in 2/3 of the Pu–Pu pairs at 4.34 Å and 2/3 at 5.90 Å", "energy_meV_per_magnetic_atom": -6.7}, {"order": "parallel spins", "energy_meV_per_magnetic_atom": 0}]}, "structure": {"cell": {"a": 5.994, "c": 7.395}, "sites": [["Ba", "1a", 0, 0, 0], ["Ba", "2d", "1/3", "2/3", 0.3462], ["Zn", "1b", 0, 0, 0.5], ["Pu", "2d", "1/3", "2/3", 0.8232], ["O", "3e", 0.5, 0, 0], ["O", "6i", 0.1673, 0.8327, 0.6661]], "relaxed_in": "r²SCAN", "starting_structure": "a calculated one from the Alexandria database"}, "ground_state": {"method": "r²SCAN", "program": "dft", "energy_above_hull_meV_per_atom": 10}, "notes_on_the_results": {"notes": ["By their coarse meshes of k-points, the list's energies can be several meV off.", "Spins are opposed in all of the Pu–Pu pairs at 4.34 Å and in none at 5.90 Å. The spins form (001) layers 2.6 to 4.8 Å apart, two up and two down. The pairs that O bridges at over 140° are Pu–O–Pu at 4.34 Å (180°), all opposed.", "This is the lowest state found from nine collinear starts. The list's distances and energies, per Pu, are from rougher runs with fewer k-points, on the structure relaxed from parallel spins. With the full k-points, and relaxed only where that promised a gain, this state lies 10.7 meV per Pu below parallel spins. Relaxing this order promised next to no gain, so its structure is the one to which the parallel start relaxed. The list leaves out further states, from −3.7 up."]}}